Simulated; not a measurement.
{"series": "on β-Si₃N₄(0001) with 6.0 NH₂ and 6.0 NH per nm²: SiMe₂L₂ binds at N–H and loses L as HL", "what_changes": "the ligand L", "about": "These values are gathered from the members' own records, and the series may have further members that aren't given here. A pair of members is compared in the methods that have both. The methods disagree on it if two put it in opposite orders, each by more than any stated margin, and it's otherwise too close to tell if one is within that margin. Signs are counted likewise. A percentage is null where the mean size is within the margin. Agreement between methods doesn't show that they're right.", "quantities": [{"quantity": "the barrier from the lowest earlier minimum on the surface to the saddle, in eV", "methods_and_checks": ["Plane-wave PAW DFT on slabs in VASP 6.6.1, with no zero-point terms. A learned potential proposed the structures, r²SCAN+rVV10 converged them, and any other method is a single point on those. This sort of step missed our check against measurements. Against 4 measured apparent activation energies, of silanes with silica's OH and of water with Al–CH₃, with zero-point terms added, r²SCAN+rVV10 was off by 0.27 eV on average (31% of their mean size), and too low in 2. On the same structures the error was 0.26 eV (30%) in HSE06-D3(BJ), 0.28 eV (33%) in rev-vdW-DF2, 0.48 eV (56%) in RPBE. Of 5 differences over 0.3 eV between those cases, r²SCAN+rVV10 had the right sign in 3, and was off by 0.45 eV (55%) on average. One reference was measured in supercritical CO₂, and one is our slope through two measured rates. No barrier of a metal precursor, or on a nitride, was checked. As a rough test of energies, one molecule's ligand exchanges in r²SCAN+rVV10 released this share of a whole cycle's measured heat, which includes the film's condensation: 72% for Al₂O₃. These checks, and any counts of repeated searches, are from calculations in our DFT code, another code. On our DFT code's structures for 81 cases, VASP's barriers and energies differed from that code's by a mean 0.016 eV in r²SCAN+rVV10 (1.4% of their mean size), by 0.009 eV or less in HSE06-D3(BJ) and RPBE (under 1%), and by 0.031 eV in rev-vdW-DF2 (3%). In the 38 quickest of 64 cases that were repeated whole, r²SCAN+rVV10's values differed by a median 0.013 eV (1%). But three of those searches ended with another path or site, and had values up to fourfold, or 1.5 eV, apart. RPBE has no dispersion term, so can put a state that dispersion binds, as it does a large adsorbed molecule, far too high. The methods' agreement is therefore also counted without it. A value “on a cluster” is a hybrid's on the slab, corrected to the named method on a cluster that is cut from it, and so isn't independent of that hybrid's."], "members": [{"member": "Cl", "note": "Its own record lists a doubt.", "r²SCAN+rVV10": 0.68, "CCSD(T) on a cluster": 0.7, "HSE06-D3(BJ)": 0.67, "rev-vdW-DF2": 0.69, "RPBE": 1.25, "ωB97M-V on a cluster": 0.68}, {"member": "H", "r²SCAN+rVV10": 1.54, "CCSD(T) on a cluster": 1.66, "HSE06-D3(BJ)": 1.48, "rev-vdW-DF2": 1.5, "RPBE": 1.88, "ωB97M-V on a cluster": 1.59}, {"member": "OMe", "note": "Its own record lists a doubt.", "r²SCAN+rVV10": 1.18, "CCSD(T) on a cluster": 1.32, "HSE06-D3(BJ)": 1.18, "rev-vdW-DF2": 1.11, "RPBE": 1.77, "ωB97M-V on a cluster": 1.27}], "agreement": {"margin": 0.03, "all methods but CCSD(T) on a cluster and RPBE and ωB97M-V on a cluster": {"on_each_member's_sign": {"agree": 3, "disagree": 0}, "on_each_pair's_order": {"agree": 3, "disagree": 0}}, "all methods": {"on_each_member's_sign": {"agree": 3, "disagree": 0}, "on_each_pair's_order": {"agree": 3, "disagree": 0}}, "HSE06-D3(BJ) against r²SCAN+rVV10": {"on_each_member's_sign": {"agree": 3, "disagree": 0}, "on_each_pair's_order": {"agree": 3, "disagree": 0}, "mean_difference": -0.0233, "mean_absolute_difference_as_percent_of_the_mean_size": 2.1, "mean_absolute_difference_in_changes_between_members_as_percent_of_their_mean_size": 7.0}, "rev-vdW-DF2 against r²SCAN+rVV10": {"on_each_member's_sign": {"agree": 3, "disagree": 0}, "on_each_pair's_order": {"agree": 3, "disagree": 0}, "mean_difference": -0.0333, "mean_absolute_difference_as_percent_of_the_mean_size": 3.5, "mean_absolute_difference_in_changes_between_members_as_percent_of_their_mean_size": 9.3}, "CCSD(T) on a cluster against r²SCAN+rVV10": {"on_each_member's_sign": {"agree": 3, "disagree": 0}, "on_each_pair's_order": {"agree": 3, "disagree": 0}, "mean_difference": 0.0933, "mean_absolute_difference_as_percent_of_the_mean_size": 8.2, "mean_absolute_difference_in_changes_between_members_as_percent_of_their_mean_size": 14.0}, "RPBE against r²SCAN+rVV10": {"on_each_member's_sign": {"agree": 3, "disagree": 0}, "on_each_pair's_order": {"agree": 3, "disagree": 0}, "mean_difference": 0.5, "mean_absolute_difference_as_percent_of_the_mean_size": 44.1, "mean_absolute_difference_in_changes_between_members_as_percent_of_their_mean_size": 29.1}, "ωB97M-V on a cluster against r²SCAN+rVV10": {"on_each_member's_sign": {"agree": 3, "disagree": 0}, "on_each_pair's_order": {"agree": 3, "disagree": 0}, "mean_difference": 0.0467, "mean_absolute_difference_as_percent_of_the_mean_size": 4.1, "mean_absolute_difference_in_changes_between_members_as_percent_of_their_mean_size": 10.5}}}, {"quantity": "the largest rise on the whole way from the reactants to the products, any desorption included, in eV", "methods_and_checks": ["Plane-wave PAW DFT on slabs in VASP 6.6.1, with no zero-point terms. A learned potential proposed the structures, r²SCAN+rVV10 converged them, and any other method is a single point on those. This sort of step missed our check against measurements. Against 4 measured apparent activation energies, of silanes with silica's OH and of water with Al–CH₃, with zero-point terms added, r²SCAN+rVV10 was off by 0.27 eV on average (31% of their mean size), and too low in 2. On the same structures the error was 0.26 eV (30%) in HSE06-D3(BJ), 0.28 eV (33%) in rev-vdW-DF2, 0.48 eV (56%) in RPBE. Of 5 differences over 0.3 eV between those cases, r²SCAN+rVV10 had the right sign in 3, and was off by 0.45 eV (55%) on average. One reference was measured in supercritical CO₂, and one is our slope through two measured rates. No barrier of a metal precursor, or on a nitride, was checked. As a rough test of energies, one molecule's ligand exchanges in r²SCAN+rVV10 released this share of a whole cycle's measured heat, which includes the film's condensation: 72% for Al₂O₃. These checks, and any counts of repeated searches, are from calculations in our DFT code, another code. On our DFT code's structures for 81 cases, VASP's barriers and energies differed from that code's by a mean 0.016 eV in r²SCAN+rVV10 (1.4% of their mean size), by 0.009 eV or less in HSE06-D3(BJ) and RPBE (under 1%), and by 0.031 eV in rev-vdW-DF2 (3%). In the 38 quickest of 64 cases that were repeated whole, r²SCAN+rVV10's values differed by a median 0.013 eV (1%). But three of those searches ended with another path or site, and had values up to fourfold, or 1.5 eV, apart. RPBE has no dispersion term, so can put a state that dispersion binds, as it does a large adsorbed molecule, far too high. The methods' agreement is therefore also counted without it. A value “on a cluster” is a hybrid's on the slab, corrected to the named method on a cluster that is cut from it, and so isn't independent of that hybrid's."], "members": [{"member": "Cl", "note": "Other bonds changed too, so its value isn't this step's."}, {"member": "H", "r²SCAN+rVV10": 1.54, "CCSD(T) on a cluster": 1.66, "HSE06-D3(BJ)": 1.48, "rev-vdW-DF2": 1.5, "RPBE": 2.06, "ωB97M-V on a cluster": 1.59}, {"member": "OMe", "note": "Its own record lists a doubt.", "r²SCAN+rVV10": 1.18, "CCSD(T) on a cluster": 1.32, "HSE06-D3(BJ)": 1.18, "rev-vdW-DF2": 1.11, "RPBE": 1.97, "ωB97M-V on a cluster": 1.27}], "agreement": {"margin": 0.03, "all methods but CCSD(T) on a cluster and RPBE and ωB97M-V on a cluster": {"on_each_member's_sign": {"agree": 2, "disagree": 0}, "on_each_pair's_order": {"agree": 1, "disagree": 0}}, "all methods": {"on_each_member's_sign": {"agree": 2, "disagree": 0}, "on_each_pair's_order": {"agree": 1, "disagree": 0}}, "HSE06-D3(BJ) against r²SCAN+rVV10": {"on_each_member's_sign": {"agree": 2, "disagree": 0}, "on_each_pair's_order": {"agree": 1, "disagree": 0}, "mean_difference": -0.03, "mean_absolute_difference_as_percent_of_the_mean_size": 2.2, "mean_absolute_difference_in_changes_between_members_as_percent_of_their_mean_size": 16.7}, "rev-vdW-DF2 against r²SCAN+rVV10": {"on_each_member's_sign": {"agree": 2, "disagree": 0}, "on_each_pair's_order": {"agree": 1, "disagree": 0}, "mean_difference": -0.055, "mean_absolute_difference_as_percent_of_the_mean_size": 4.0, "mean_absolute_difference_in_changes_between_members_as_percent_of_their_mean_size": 8.3}, "CCSD(T) on a cluster against r²SCAN+rVV10": {"on_each_member's_sign": {"agree": 2, "disagree": 0}, "on_each_pair's_order": {"agree": 1, "disagree": 0}, "mean_difference": 0.13, "mean_absolute_difference_as_percent_of_the_mean_size": 9.6, "mean_absolute_difference_in_changes_between_members_as_percent_of_their_mean_size": 5.6}, "RPBE against r²SCAN+rVV10": {"on_each_member's_sign": {"agree": 2, "disagree": 0}, "on_each_pair's_order": {"agree": 1, "disagree": 0}, "mean_difference": 0.655, "mean_absolute_difference_as_percent_of_the_mean_size": 48.2, "mean_absolute_difference_in_changes_between_members_as_percent_of_their_mean_size": 75.0}, "ωB97M-V on a cluster against r²SCAN+rVV10": {"on_each_member's_sign": {"agree": 2, "disagree": 0}, "on_each_pair's_order": {"agree": 1, "disagree": 0}, "mean_difference": 0.07, "mean_absolute_difference_as_percent_of_the_mean_size": 5.1, "mean_absolute_difference_in_changes_between_members_as_percent_of_their_mean_size": 11.1}}}, {"quantity": "the saddle's energy from the gas, in eV", "methods_and_checks": ["Plane-wave PAW DFT on slabs in VASP 6.6.1, with no zero-point terms. A learned potential proposed the structures, r²SCAN+rVV10 converged them, and any other method is a single point on those. This sort of step missed our check against measurements. Against 4 measured apparent activation energies, of silanes with silica's OH and of water with Al–CH₃, with zero-point terms added, r²SCAN+rVV10 was off by 0.27 eV on average (31% of their mean size), and too low in 2. On the same structures the error was 0.26 eV (30%) in HSE06-D3(BJ), 0.28 eV (33%) in rev-vdW-DF2, 0.48 eV (56%) in RPBE. Of 5 differences over 0.3 eV between those cases, r²SCAN+rVV10 had the right sign in 3, and was off by 0.45 eV (55%) on average. One reference was measured in supercritical CO₂, and one is our slope through two measured rates. No barrier of a metal precursor, or on a nitride, was checked. As a rough test of energies, one molecule's ligand exchanges in r²SCAN+rVV10 released this share of a whole cycle's measured heat, which includes the film's condensation: 72% for Al₂O₃. These checks, and any counts of repeated searches, are from calculations in our DFT code, another code. On our DFT code's structures for 81 cases, VASP's barriers and energies differed from that code's by a mean 0.016 eV in r²SCAN+rVV10 (1.4% of their mean size), by 0.009 eV or less in HSE06-D3(BJ) and RPBE (under 1%), and by 0.031 eV in rev-vdW-DF2 (3%). In the 38 quickest of 64 cases that were repeated whole, r²SCAN+rVV10's values differed by a median 0.013 eV (1%). But three of those searches ended with another path or site, and had values up to fourfold, or 1.5 eV, apart. RPBE has no dispersion term, so can put a state that dispersion binds, as it does a large adsorbed molecule, far too high. The methods' agreement is therefore also counted without it. A value “on a cluster” is a hybrid's on the slab, corrected to the named method on a cluster that is cut from it, and so isn't independent of that hybrid's."], "members": [{"member": "Cl", "note": "Its own record lists a doubt.", "r²SCAN+rVV10": 0.23, "CCSD(T) on a cluster": 0.2, "HSE06-D3(BJ)": 0.14, "rev-vdW-DF2": 0.27, "RPBE": 1.43, "ωB97M-V on a cluster": 0.17}, {"member": "H", "r²SCAN+rVV10": 1.19, "CCSD(T) on a cluster": 1.27, "HSE06-D3(BJ)": 1.07, "rev-vdW-DF2": 1.18, "RPBE": 2.06, "ωB97M-V on a cluster": 1.2}, {"member": "OMe", "note": "Its own record lists a doubt.", "r²SCAN+rVV10": 0.59, "CCSD(T) on a cluster": 0.73, "HSE06-D3(BJ)": 0.57, "rev-vdW-DF2": 0.58, "RPBE": 1.97, "ωB97M-V on a cluster": 0.68}], "agreement": {"margin": 0.03, "all methods but CCSD(T) on a cluster and RPBE and ωB97M-V on a cluster": {"on_each_member's_sign": {"agree": 3, "disagree": 0}, "on_each_pair's_order": {"agree": 3, "disagree": 0}}, "all methods": {"on_each_member's_sign": {"agree": 3, "disagree": 0}, "on_each_pair's_order": {"agree": 3, "disagree": 0}}, "HSE06-D3(BJ) against r²SCAN+rVV10": {"on_each_member's_sign": {"agree": 3, "disagree": 0}, "on_each_pair's_order": {"agree": 3, "disagree": 0}, "mean_difference": -0.0767, "mean_absolute_difference_as_percent_of_the_mean_size": 11.4, "mean_absolute_difference_in_changes_between_members_as_percent_of_their_mean_size": 10.4}, "rev-vdW-DF2 against r²SCAN+rVV10": {"on_each_member's_sign": {"agree": 3, "disagree": 0}, "on_each_pair's_order": {"agree": 3, "disagree": 0}, "mean_difference": 0.00667, "mean_absolute_difference_as_percent_of_the_mean_size": 3.0, "mean_absolute_difference_in_changes_between_members_as_percent_of_their_mean_size": 5.2}, "CCSD(T) on a cluster against r²SCAN+rVV10": {"on_each_member's_sign": {"agree": 3, "disagree": 0}, "on_each_pair's_order": {"agree": 3, "disagree": 0}, "mean_difference": 0.0633, "mean_absolute_difference_as_percent_of_the_mean_size": 12.4, "mean_absolute_difference_in_changes_between_members_as_percent_of_their_mean_size": 17.7}, "RPBE against r²SCAN+rVV10": {"on_each_member's_sign": {"agree": 3, "disagree": 0}, "on_each_pair's_order": {"agree": 3, "disagree": 0}, "mean_difference": 1.15, "mean_absolute_difference_as_percent_of_the_mean_size": 171.6, "mean_absolute_difference_in_changes_between_members_as_percent_of_their_mean_size": 53.1}, "ωB97M-V on a cluster against r²SCAN+rVV10": {"on_each_member's_sign": {"agree": 3, "disagree": 0}, "on_each_pair's_order": {"agree": 3, "disagree": 0}, "mean_difference": 0.0133, "mean_absolute_difference_as_percent_of_the_mean_size": 8.0, "mean_absolute_difference_in_changes_between_members_as_percent_of_their_mean_size": 15.6}}}, {"quantity": "the adsorption energy, in eV", "methods_and_checks": ["Plane-wave PAW DFT on slabs in VASP 6.6.1, with no zero-point terms. A learned potential proposed the structures, r²SCAN+rVV10 converged them, and any other method is a single point on those. This sort of step missed our check against measurements. Against 4 measured apparent activation energies, of silanes with silica's OH and of water with Al–CH₃, with zero-point terms added, r²SCAN+rVV10 was off by 0.27 eV on average (31% of their mean size), and too low in 2. On the same structures the error was 0.26 eV (30%) in HSE06-D3(BJ), 0.28 eV (33%) in rev-vdW-DF2, 0.48 eV (56%) in RPBE. Of 5 differences over 0.3 eV between those cases, r²SCAN+rVV10 had the right sign in 3, and was off by 0.45 eV (55%) on average. One reference was measured in supercritical CO₂, and one is our slope through two measured rates. No barrier of a metal precursor, or on a nitride, was checked. As a rough test of energies, one molecule's ligand exchanges in r²SCAN+rVV10 released this share of a whole cycle's measured heat, which includes the film's condensation: 72% for Al₂O₃. These checks, and any counts of repeated searches, are from calculations in our DFT code, another code. On our DFT code's structures for 81 cases, VASP's barriers and energies differed from that code's by a mean 0.016 eV in r²SCAN+rVV10 (1.4% of their mean size), by 0.009 eV or less in HSE06-D3(BJ) and RPBE (under 1%), and by 0.031 eV in rev-vdW-DF2 (3%). In the 38 quickest of 64 cases that were repeated whole, r²SCAN+rVV10's values differed by a median 0.013 eV (1%). But three of those searches ended with another path or site, and had values up to fourfold, or 1.5 eV, apart. RPBE has no dispersion term, so can put a state that dispersion binds, as it does a large adsorbed molecule, far too high. The methods' agreement is therefore also counted without it. A value “on a cluster” is a hybrid's on the slab, corrected to the named method on a cluster that is cut from it, and so isn't independent of that hybrid's."], "members": [{"member": "Cl", "note": "Its own record lists a doubt.", "r²SCAN+rVV10": -0.46, "CCSD(T) on a cluster": -0.5, "HSE06-D3(BJ)": -0.53, "rev-vdW-DF2": -0.42, "RPBE": 0.18, "ωB97M-V on a cluster": -0.5}, {"member": "H", "r²SCAN+rVV10": -0.35, "CCSD(T) on a cluster": -0.39, "HSE06-D3(BJ)": -0.41, "rev-vdW-DF2": -0.33, "RPBE": 0.18, "ωB97M-V on a cluster": -0.39}, {"member": "OMe", "note": "Its own record lists a doubt.", "r²SCAN+rVV10": -0.58, "CCSD(T) on a cluster": -0.59, "HSE06-D3(BJ)": -0.62, "rev-vdW-DF2": -0.53, "RPBE": 0.2, "ωB97M-V on a cluster": -0.59}], "agreement": {"margin": 0.03, "all methods but CCSD(T) on a cluster and RPBE and ωB97M-V on a cluster": {"on_each_member's_sign": {"agree": 3, "disagree": 0}, "on_each_pair's_order": {"agree": 3, "disagree": 0}}, "all methods": {"on_each_member's_sign": {"agree": 0, "disagree": 3}, "on_each_pair's_order": {"agree": 0, "disagree": 0, "too_close_to_tell": 3}}, "HSE06-D3(BJ) against r²SCAN+rVV10": {"on_each_member's_sign": {"agree": 3, "disagree": 0}, "on_each_pair's_order": {"agree": 3, "disagree": 0}, "mean_difference": -0.0567, "mean_absolute_difference_as_percent_of_the_mean_size": 12.2, "mean_absolute_difference_in_changes_between_members_as_percent_of_their_mean_size": 13.0}, "rev-vdW-DF2 against r²SCAN+rVV10": {"on_each_member's_sign": {"agree": 3, "disagree": 0}, "on_each_pair's_order": {"agree": 3, "disagree": 0}, "mean_difference": 0.0367, "mean_absolute_difference_as_percent_of_the_mean_size": 7.9, "mean_absolute_difference_in_changes_between_members_as_percent_of_their_mean_size": 13.0}, "CCSD(T) on a cluster against r²SCAN+rVV10": {"on_each_member's_sign": {"agree": 3, "disagree": 0}, "on_each_pair's_order": {"agree": 3, "disagree": 0}, "mean_difference": -0.03, "mean_absolute_difference_as_percent_of_the_mean_size": 6.5, "mean_absolute_difference_in_changes_between_members_as_percent_of_their_mean_size": 13.0}, "RPBE against r²SCAN+rVV10": {"on_each_member's_sign": {"agree": 0, "disagree": 3}, "on_each_pair's_order": {"agree": 0, "disagree": 0, "too_close_to_tell": 3}, "mean_difference": 0.65, "mean_absolute_difference_as_percent_of_the_mean_size": 140.3, "mean_absolute_difference_in_changes_between_members_as_percent_of_their_mean_size": 108.7}, "ωB97M-V on a cluster against r²SCAN+rVV10": {"on_each_member's_sign": {"agree": 3, "disagree": 0}, "on_each_pair's_order": {"agree": 3, "disagree": 0}, "mean_difference": -0.03, "mean_absolute_difference_as_percent_of_the_mean_size": 6.5, "mean_absolute_difference_in_changes_between_members_as_percent_of_their_mean_size": 13.0}}}, {"quantity": "the reaction energy, in eV", "methods_and_checks": ["Plane-wave PAW DFT on slabs in VASP 6.6.1, with no zero-point terms. A learned potential proposed the structures, r²SCAN+rVV10 converged them, and any other method is a single point on those. This sort of step missed our check against measurements. Against 4 measured apparent activation energies, of silanes with silica's OH and of water with Al–CH₃, with zero-point terms added, r²SCAN+rVV10 was off by 0.27 eV on average (31% of their mean size), and too low in 2. On the same structures the error was 0.26 eV (30%) in HSE06-D3(BJ), 0.28 eV (33%) in rev-vdW-DF2, 0.48 eV (56%) in RPBE. Of 5 differences over 0.3 eV between those cases, r²SCAN+rVV10 had the right sign in 3, and was off by 0.45 eV (55%) on average. One reference was measured in supercritical CO₂, and one is our slope through two measured rates. No barrier of a metal precursor, or on a nitride, was checked. As a rough test of energies, one molecule's ligand exchanges in r²SCAN+rVV10 released this share of a whole cycle's measured heat, which includes the film's condensation: 72% for Al₂O₃. These checks, and any counts of repeated searches, are from calculations in our DFT code, another code. On our DFT code's structures for 81 cases, VASP's barriers and energies differed from that code's by a mean 0.016 eV in r²SCAN+rVV10 (1.4% of their mean size), by 0.009 eV or less in HSE06-D3(BJ) and RPBE (under 1%), and by 0.031 eV in rev-vdW-DF2 (3%). In the 38 quickest of 64 cases that were repeated whole, r²SCAN+rVV10's values differed by a median 0.013 eV (1%). But three of those searches ended with another path or site, and had values up to fourfold, or 1.5 eV, apart. RPBE has no dispersion term, so can put a state that dispersion binds, as it does a large adsorbed molecule, far too high. The methods' agreement is therefore also counted without it. A value “on a cluster” is a hybrid's on the slab, corrected to the named method on a cluster that is cut from it, and so isn't independent of that hybrid's."], "members": [{"member": "Cl", "note": "Its own record lists a doubt.", "r²SCAN+rVV10": 0.06, "CCSD(T) on a cluster": -0.15, "HSE06-D3(BJ)": -0.09, "rev-vdW-DF2": 0.07, "RPBE": 0.72, "ωB97M-V on a cluster": -0.1}, {"member": "H", "r²SCAN+rVV10": -0.76, "HSE06-D3(BJ)": -0.81, "rev-vdW-DF2": -0.75, "RPBE": -0.14}, {"member": "OMe", "note": "Its own record lists a doubt.", "r²SCAN+rVV10": 0.11, "CCSD(T) on a cluster": 0.0, "HSE06-D3(BJ)": -0.05, "rev-vdW-DF2": 0.12, "RPBE": 0.7, "ωB97M-V on a cluster": 0.0}], "agreement": {"margin": 0.03, "all methods but CCSD(T) on a cluster and RPBE and ωB97M-V on a cluster": {"on_each_member's_sign": {"agree": 1, "disagree": 2}, "on_each_pair's_order": {"agree": 3, "disagree": 0}}, "all methods": {"on_each_member's_sign": {"agree": 1, "disagree": 2}, "on_each_pair's_order": {"agree": 2, "disagree": 0, "too_close_to_tell": 1}}, "HSE06-D3(BJ) against r²SCAN+rVV10": {"on_each_member's_sign": {"agree": 1, "disagree": 2}, "on_each_pair's_order": {"agree": 3, "disagree": 0}, "mean_difference": -0.12, "mean_absolute_difference_as_percent_of_the_mean_size": 38.7, "mean_absolute_difference_in_changes_between_members_as_percent_of_their_mean_size": 12.6}, "rev-vdW-DF2 against r²SCAN+rVV10": {"on_each_member's_sign": {"agree": 3, "disagree": 0}, "on_each_pair's_order": {"agree": 3, "disagree": 0}, "mean_difference": 0.01, "mean_absolute_difference_as_percent_of_the_mean_size": 3.2, "mean_absolute_difference_in_changes_between_members_as_percent_of_their_mean_size": 0.0}, "RPBE against r²SCAN+rVV10": {"on_each_member's_sign": {"agree": 3, "disagree": 0}, "on_each_pair's_order": {"agree": 2, "disagree": 0, "too_close_to_tell": 1}, "mean_difference": 0.623, "mean_absolute_difference_as_percent_of_the_mean_size": 201.1, "mean_absolute_difference_in_changes_between_members_as_percent_of_their_mean_size": 8.0}, "CCSD(T) on a cluster against r²SCAN+rVV10": {"on_each_member's_sign": {"agree": 0, "disagree": 1, "too_close_to_tell": 1}, "on_each_pair's_order": {"agree": 1, "disagree": 0}, "mean_difference": -0.16, "mean_absolute_difference_as_percent_of_the_mean_size": 188.2, "mean_absolute_difference_in_changes_between_members_as_percent_of_their_mean_size": 200.0}, "ωB97M-V on a cluster against r²SCAN+rVV10": {"on_each_member's_sign": {"agree": 0, "disagree": 1, "too_close_to_tell": 1}, "on_each_pair's_order": {"agree": 1, "disagree": 0}, "mean_difference": -0.135, "mean_absolute_difference_as_percent_of_the_mean_size": 158.8, "mean_absolute_difference_in_changes_between_members_as_percent_of_their_mean_size": 100.0}}}]}